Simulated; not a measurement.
{"formula": "La2MgTiO6", "space_group": "P2_1/c", "property": "point defect", "of": {"defect": "Al on Mg's site"}, "method": {"name": "r²SCAN supercell at one k-point, searched from several starting structures in PBEsol, corrected for its size, and set against HSE06's band edges", "program": "VASP 6.6.1, with our DFT code for the band edges and the permittivity, and pydefect 0.10.1 for the correction", "known_error": "Twenty donors' levels were 0.15 eV from measured ones on average, but the seven deeper than 0.1 eV were 0.4 off and the worst 1.4; formation energies were 0.5 eV off for Schottky and Frenkel pairs, nearly all in halides, and a like calculation of neutral oxygen vacancies was 0.8 eV off."}, "notes": ["Charges from +1 to −1 were calculated, in a supercell of 80 atoms whose images lie 11.1 Å apart. There, at one mean-value k-point, away from Γ, VASP relaxed ten defect structures with PBEsol, and then, with r²SCAN, the best at each charge that the defect held. A relaxation stops, often at its first step in the second functional, once it is predicted to gain under 4 meV more in the first or 8 meV in the second, and that gain is counted. One that runs out of steps may have up to 50 meV left. The size correction (after Kumagai and Oba) uses a static permittivity of 30 to 33 by axis.", "Only the nearest neighbours are listed, so longer bonds may be left out. In such a compound of Ti, HSE06's gap may be too wide as well as too narrow, and the levels' depths err with it. The edges' error also passes into the formation energies of charged states, and of those with a shallow or localised carrier.", "The remaining notes are on the crystal's structure and ground state.", "In a wide-gap oxide of Ti, V, Nb, Ta, Mo or W, the gap in r²SCAN is typically 0 to 15% below the measured edge of absorption, by our tests."], "values": {"host_band_gap_eV": 4.94, "stable_charges": [1, 0], "further_charges_may_be_stable": true, "transition_levels": [{"charges": "+1/0", "above_valence_band_eV": 4.39, "below_conduction_band_eV": 0.55}], "formation_energy_with_fermi_level_at_valence_band_top_eV": {"+1": -3.87, "0": 0.52}, "formation_energy_with_fermi_level_in_mid_gap_eV": -1.4, "growth_for_these_energies": {"favours_the_defect": "most", "chemical_potentials_from_elements_at_0_K_eV": {"Al": -1.37, "Mg": -1.34}, "in_equilibrium_with": ["solid LaAlO₃ from the Materials Project", "solid La₄MgTi₃O₁₂ from the Materials Project"]}, "unpaired_electrons": {"+1": 0, "0": 1}, "capture_of_a_carrier": {"charge_before": 0, "captures": "hole", "zero_phonon_line_eV": 4.39, "relaxation_energy_eV": 0.34, "mean_phonon_energy_meV": 70, "huang_rhys_factor": 4.9, "classical_barrier_to_nonradiative_capture_eV": 11.9, "emission_peak_if_radiative_eV": 4.04, "emission_width_at_300_K_eV": 0.39}}, "structure": {"cell": {"a": 5.559, "b": 5.587, "c": 9.624, "beta": 125.19}, "sites": [["La", "4e", 0.2562, 0.032, 0.7495], ["Mg", "2a", 0, 0, 0], ["Ti", "2d", 0.5, 0, 0.5], ["O", "4e", 0.1795, 0.0172, 0.257], ["O", "4e", 0.2635, 0.7087, 0.0404], ["O", "4e", 0.3341, 0.2212, 0.0421]], "relaxed_in": "r²SCAN", "starting_structure": "a measured one from the Crystallography Open Database"}, "ground_state": {"method": "r²SCAN", "program": "our DFT code", "energy_above_hull_meV_per_atom": 0, "magnetic_order": "none"}, "notes_on_the_results": {"notes": ["Aligned by the mean electrostatic potential, HSE06's valence-band top lies 0.71 eV below r²SCAN's, and its conduction-band bottom 0.55 eV above r²SCAN's, whose gap is 3.68 eV with the supercell's settings. Unless it is said below, a deep level stays put while those edges move, so its depth changes by that edge's shift.", "At a charge of +1, it has 6 O at 1.95 Å, where Mg had 6 O at 2.07 Å. At a charge of 0, with one unpaired electron and 84% of the atoms' spin on six Ti, it has 6 O at 1.94 Å, where Mg had 6 O at 2.07 Å.", "At a charge of 0 the defect can capture a hole from the valence-band top, which frees 4.39 eV. The atoms then move, by 0.9 amu^½ Å in mass-weighted distance, and give 0.34 eV to phonons, so the emission peaks at 4.04 eV. Of that relaxation, 0.26 eV is the correction for the cell's size, mostly for the ions' polarisation beyond it. The motion and its forces are only those within the cell. By the forces that set off that motion, the phonons' mean energy is 70 meV, and so the Huang–Rhys factor is 4.9. That makes the band 0.36 eV wide at half its height in the cold, and 0.39 eV at 300 K. The two states' parabolas cross 11.9 eV up, which is the classical barrier to capture without light. Any error in HSE06's gap passes into these energies. Stiff modes rule the phonons' mean energy, so the Huang–Rhys factor is a lower bound. The hole is taken from its band's edge, though by this method it first traps itself in this crystal, by 0.38 eV, which would lower the zero-phonon line by as much. In our tests in GaN, this method's emission peaks were 0.15 to 0.9 eV too low.", "Not every starting structure settled in the search for a distortion that traps an electron at a charge of +1, so a lower state at a charge of 0 may have been missed. At a charge of −1 the extra electrons spread widely from each of the search's usual starting structures that settled in PBEsol, whose conduction band lies too low. A DX centre isn't ruled out.", "O₂ is taken as no richer than at 1000 K and 1 bar, and all else is at 0 K. With the Fermi level less than 3.87 eV above the valence-band top its energy is below zero, so it would form until it had pushed the Fermi level back."]}, "run_times": {"this_property": ["Our DFT code, r²SCAN single point (20 atoms, 36 k-points): 18 s on 4 vCPUs (AMD EPYC).", "Our DFT code, HSE06 single point with band energies (20 atoms, 24 k-points, bands at 3 k-points): 62 s on 16 vCPUs (AMD EPYC).", "Our DFT code, r²SCAN single point with band energies (20 atoms, 72 k-points, bands at 4 k-points): 31 s on 4 vCPUs (AMD EPYC).", "Our DFT code, r²SCAN DFPT Γ-point phonons, permittivity and Born charges with their ground state (20 atoms, 36 k-points, further k-points of its own for the field's response): 52 s on 16 vCPUs (AMD EPYC).", "pydefect, finite-size charge corrections, 15 runs: 2 to 3 s each on 4 vCPUs (AMD EPYC), summing to 41 s.", "Its runs, timed or not, include those on the perfect crystal, and any on an element, but not those behind its hull of competing phases."]}}